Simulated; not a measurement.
{"material": "perovskite LaLuO₃, as a (001) film at −3% biaxial strain", "wanted": "its permittivity, soft modes and gap, as a capacitor's dielectric", "series": ["perovskite LaMO₃, as a (001) film at −3% biaxial strain: M changes", "perovskite LaLuO₃, as a (001) film under biaxial strain: the strain changes"], "method": "Plane-wave PAW DFT in VASP 6.6.1 (a patched build, r10), at 0 K and without spin, in a neutral periodic cell, La₄Lu₄O₁₂. It has a cutoff of 600 eV, mostly the GW potentials, a correction for Pulay stress, and 16 k-points, moved a quarter of a step off Γ. The 4f shell of Lu is held in the core. The learned potential PET-MAD searched for distortions from 34 shaken starts, in 2 orientations, and PBEsol relaxed its lowest minimum. Each functional relaxed the atoms and the lattice itself, and went on downhill wherever a vibration at Γ was unstable, alone or with a strain, whose stiffness was taken from the learned potential. So only distortions with this cell's period were tried. The film is a bulk cell with no surfaces, which can stretch and shear out of its plane. Its strain is counted from the stress-free cell's lattice in the same functional, made cubic at its own volume, and is positive in tension. Force constants are by central differences: along all 57 directions in PBEsol, and along the soft and polar ones (11 in r²SCAN+rVV10 and 11 in the LDA) in the others, with PBEsol's between the rest. Optical permittivities and Born charges are by perturbation theory, which VASP doesn't have for meta-GGAs. So each permittivity that is labelled r²SCAN+rVV10 has that functional's structure and forces, but PBEsol's optical part and Born charges on that structure. For fields of 1 MV/cm, the atoms are relaxed at fixed strain under the field's forces on their zero-field Born charges, with the symmetry that the field leaves. Gaps are on a finer mesh through Γ. A hybrid's is for the r²SCAN+rVV10 structure, as PBEsol's gap there plus the hybrid's change from it on a coarse mesh. The dielectric-dependent hybrid is PBE0 with its share of exact exchange set to 1 over PBEsol's mean optical permittivity there.", "definitions": "Permittivities are relative and at fixed strain, for one domain with classical ions at 0 K, and have no part from moving walls, hopping defects or carriers. a, b and c are the conventional axes of the ideal perovskite structure, as this cell deforms them. Where it shears them, values along a, b and c are along the three perpendicular directions that lie nearest to them. A mean is a third of the trace. A numerical range is for every force constant being 0.1 eV/Å² stiffer or softer, and a permittivity is given as over a value where a direction that carries a dipole is too flat to resolve. The permittivity between two fields is the change in electric displacement over the change in field, each applied to the relaxed cell. An axis's soft mode is the lowest transverse vibration that gives at least a tenth of the ions' permittivity along it, or else the one that gives most. Where several give about a tenth, a slight change in the forces can change which that is. Even with no strain, a film's plane can split equal vibrations, and so their share. A negative frequency is an imaginary one. A polar distortion is one that allows a polarisation which the ions on their ideal sites wouldn't, and may be only a dopant's off-centring. Shifts are from the nearest ideal sites, less the anions' mean shift. Their polarisation has no part from the electrons, and includes that of the atoms that move around a dopant or vacancy, which isn't ferroelectricity. Space groups hold within 0.012 Å, and coordinations are Hoppe's effective ones. A cell's framework is the bonds of the cations on Lu's sites, up to 1.3 times each one's mean length. The cell counts as its phase while it keeps most of the ideal framework's bonds, gains few others, and keeps roughly its shape, so it may be tilted, distorted, or rebuilt around a dopant.", "known_errors": ["Against measurements, where the first method is judged by marks that were set beforehand. In these checks alone, a cell with any polar distortion counts as having a 1/ε of 0, since none of the measured crystals is ferroelectric.", "1/ε of zirconates, hafnates, scandates and like perovskites at room temperature, in r²SCAN+rVV10, PBEsol and the LDA: 22 values are off by a mean 10%, 13% and 11%, or with signs −2.5%, −8% and −2.3% (mark 20%). That passes.", "1/ε between undoped oxides or their axes, in r²SCAN+rVV10, PBEsol and the LDA: 20 changes are off by 23%, 24% and 26% of their mean size (mark 50%); the sign is right in 20, 20 and 20 of 20 (mark 80%). That passes. Scored again afterwards, with each polar cell's own permittivity: 20 changes are off by 24%, 26% and 26% of their mean size; the sign is right in 20, 19 and 20 of 20.", "Anatase's soft mode under strain, with no measurement on strained rutile, in r²SCAN+rVV10, PBEsol and the LDA: 3 changes are off by 113%, 121% and 62% of their mean size (mark 50%); the sign is right in 3, 3 and 3 of 3 (mark 100%). That misses.", "The permittivity in a field has no check against measurements for such oxides.", "Undoped oxides' soft modes at room temperature, in r²SCAN+rVV10, PBEsol and the LDA: 11 values are off by a mean 17%, 27% and 15%, or with signs −14%, −27% and −9% (mark 15%). That misses.", "Lattice constants from rutile to RuO₂, IrO₂ and SnO₂, in r²SCAN+rVV10, PBEsol and the LDA: 6 changes are off by 10%, 17% and 16% of their mean size (mark 20%); the sign is right in 6, 6 and 6 of 6 (mark 100%). That passes.", "Undoped oxides' lattice constants at room temperature, in r²SCAN+rVV10, PBEsol and the LDA: 12 values are off by a mean 0.2%, 0.3% and 1.2%, or with signs −0.2%, −0.3% and −1.2% (mark 0.5%). That passes.", "Undoped oxides' optical permittivity, which for the first method is PBEsol's on its structure, in r²SCAN+rVV10, PBEsol and the LDA: 7 values are off by a mean 15%, 16% and 15%, or with signs 15%, 16% and 15% (mark 10%). That misses.", "Undoped oxides' gaps, mostly optical ones, in HSE06, the dielectric-dependent hybrid, r²SCAN+rVV10, PBEsol and the LDA: 18 values are off by a mean 8%, 6%, 29%, 42% and 40%, or with signs −2.6%, 3.0%, −29%, −42% and −40% (mark 10%); 11 changes are off by 38%, 20%, 38%, 48% and 43% of their mean size (mark 50%); the sign is right in 10, 11, 10, 9 and 10 of 11 (mark 80%). That passes.", "A ferroelectric cell's permittivity is that of one frozen domain. So a dopant or strain that makes it more polar can lower it here, and yet raise it at room temperature, by bringing the Curie point nearer. No such permittivity has a check against measurements.", "A finer k-mesh moved a soft mode's force constant by up to 0.1 eV/Å² in rutile, anatase and SrTiO₃, which is about 3% of a permittivity of 100, and 30% of one of 1,000. Equivalent axes can differ by as much. Four cases were repeated whole on finer meshes, which moved their gaps by under 1%.", "In the first 63 repeats in Quantum ESPRESSO, with other potentials, PBEsol's 1/ε differed by a median 3%. Soft crystals differed more: KTaO₃'s permittivity was about 330 here and 2,500 there, and BaO's 109 and 75.", "The learned potential slightly favours polar forms. Of the first 135 cells that were searched again from another seed, two ended lower, by 1 and 4 meV per formula unit. "], "static_permittivity_normal_to_the_film": {"r²SCAN+rVV10": 34.9, "PBEsol": 37.3, "LDA": 35.2}, "static_permittivity_along_a_b_c": {"r²SCAN+rVV10": [21.4, 31.2, 34.9], "PBEsol": [22.1, 39.4, 37.2], "LDA": [21.0, 37.9, 35.2]}, "mean_static_permittivity": {"r²SCAN+rVV10": 29.1, "PBEsol": 32.9, "LDA": 31.4}, "optical_permittivity_along_a_b_c": {"PBEsol on the r²SCAN+rVV10 structure": [4.73, 4.54, 4.79], "PBEsol": [4.73, 4.53, 4.79], "LDA": [4.76, 4.55, 4.82]}, "normal to the film": {"static_permittivity's_numerical_range": {"r²SCAN+rVV10": [33.6, 36.3], "PBEsol": [35.7, 39.1], "LDA": [33.8, 36.8]}, "permittivity_between_fields_of_±1_MV_per_cm": {"r²SCAN+rVV10": 34.9, "PBEsol": 37.8, "LDA": 35.5}, "polarisation_gained_in_each_field_uC_per_cm2": {"r²SCAN+rVV10": [3.0, 3.0], "PBEsol": [3.25, 3.25], "LDA": [3.05, 3.05]}, "energy_stored_in_each_field_J_per_cm3": {"r²SCAN+rVV10": [1.51, 1.51], "PBEsol": [1.65, 1.65], "LDA": [1.54, 1.54]}}, "soft_mode_along_a_b_c_per_cm": {"r²SCAN+rVV10": [141, 74, 72], "PBEsol": [136, 64, 68], "LDA": [141, 65, 72]}, "its_share_of_the_ions'_permittivity": {"r²SCAN+rVV10": [0.17, 0.25, 0.23], "PBEsol": [0.17, 0.42, 0.27], "LDA": [0.16, 0.41, 0.25]}, "the_cell's_lowest_and_highest_optical_vibration_per_cm": {"PBEsol": [64, 678]}, "gap_eV": {"r²SCAN+rVV10": 5.1, "PBEsol": 4.48, "LDA": 4.42, "HSE06": 6.48, "dielectric-dependent hybrid": 6.86}, "dielectric-dependent_hybrid's_share_of_exact_exchange": 0.213, "space_group": {"r²SCAN+rVV10": "P2_1/m", "PBEsol": "P2_1/m", "LDA": "P2_1/m"}, "a_b_c_A": {"r²SCAN+rVV10": [4.026, 4.026, 4.266], "PBEsol": [4.014, 4.014, 4.254], "LDA": [3.981, 3.981, 4.221]}, "angles_deg": {"r²SCAN+rVV10": [90.0, 88.4, 90.0], "PBEsol": [90.0, 88.3, 90.0], "LDA": [90.0, 88.4, 90.0]}, "volume_per_formula_unit_A3": {"r²SCAN+rVV10": 69.11, "PBEsol": 68.5, "LDA": 66.89}, "mean_polar_shift_of_Lu_along_a_b_c_A": {"r²SCAN+rVV10": [0.0, 0.0, 0.0], "PBEsol": [0.0, 0.0, 0.0], "LDA": [0.0, 0.0, 0.0]}, "mean_angle_at_the_anions_that_join_octahedra_deg": {"r²SCAN+rVV10": 142.8, "PBEsol": 142.1, "LDA": 142.3}, "as_a_film": {"normal_along_a_b_c": [-0.01, 0.0, 1.0], "mean_stress_in_the_plane_GPa": {"r²SCAN+rVV10": -8.9, "PBEsol": -8.6, "LDA": -9.2}, "energy_over_the_stress-free_cell_meV_per_formula_unit": {"r²SCAN+rVV10": 118.8, "PBEsol": 113.0, "LDA": 116.2}}, "what_explains_them_in_r²SCAN+rVV10": {"by_element": {"La": {"mean_bond_A": 2.468, "shortest_bond_A": 2.337, "coordination": 6.0, "largest_shift_A": 0.31, "mean_PBEsol_born_charge_along_a_b_c_e": [4.27, 3.85, 4.35]}, "Lu": {"mean_bond_A": 2.162, "shortest_bond_A": 2.126, "coordination": 5.9, "largest_shift_A": 0.0, "mean_PBEsol_born_charge_along_a_b_c_e": [3.92, 3.81, 3.81]}, "O": {"largest_shift_A": 0.75, "mean_PBEsol_born_charge_along_a_b_c_e": [-2.73, -2.55, -2.72]}}, "framework's_bonds": {"ideal": 24, "lost": 0, "new": 0}, "valence_edge": {"over_the_mean_potential_at_the_oxygen_cores_eV": 121.46, "elements'_shares": {"O": 0.91, "Lu": 0.08}}, "conduction_edge": {"over_the_mean_potential_at_the_oxygen_cores_eV": 126.56, "elements'_shares": {"La": 0.65, "Lu": 0.32}}}, "changes": {"from": "perovskite LaLuO₃, as a (001) film at 0% biaxial strain", "1000 over the static permittivity normal to the film": {"r²SCAN+rVV10": -7.7, "PBEsol": -8.3, "LDA": -8.6, "methods_agree_on_the_sign": "yes"}, "1000 over the mean static permittivity": {"r²SCAN+rVV10": -0.1, "PBEsol": -1.9, "LDA": -2.2, "methods_agree_on_the_sign": "too close to tell"}, "the permittivity between fields of ±1 MV/cm normal to the film": {"r²SCAN+rVV10": 7.2, "PBEsol": 9.2, "LDA": 8.3, "methods_agree_on_the_sign": "yes"}, "the gap, in eV": {"r²SCAN+rVV10": -0.02, "PBEsol": -0.03, "LDA": -0.02, "HSE06": -0.11, "dielectric-dependent hybrid": -0.11, "methods_agree_on_the_sign": "too close to tell"}}, "r²SCAN+rVV10_structure": {"cell_A": [[4.144, 0.0, 4.265], [-3.907, 0.0, 4.265], [0.0, -8.051, 0.0]], "fractional_positions": {"La": "0.9516 0.0157 0.5000; 0.0484 0.9843 0.0000; 0.4490 0.4944 0.5000; 0.5510 0.5056 0.0000", "Lu": "0.0000 0.5000 0.7500; 0.0000 0.5000 0.2500; 0.5000 0.0000 0.7500; 0.5000 0.0000 0.2500", "O": "0.0447 0.6175 0.5000; 0.9553 0.3825 0.0000; 0.1947 0.1928 0.6864; 0.5517 0.8790 0.5000; 0.1947 0.1928 0.3136; 0.4483 0.1210 0.0000; 0.3028 0.6966 0.8061; 0.3028 0.6966 0.1939; 0.6972 0.3034 0.6939; 0.8053 0.8072 0.8136; 0.6972 0.3034 0.3061; 0.8053 0.8072 0.1864"}}, "run_times": ["a search with the learned potential PET-MAD, 2 runs (20 atoms): 81 to 116 s each on 16 vCPUs (AMD EPYC, Intel Xeon).", "PBEsol relaxation in VASP, 4 runs (20 atoms): 184 to 298 s each on 16 vCPUs (AMD EPYC).", "PBEsol forces on displaced atoms in VASP, 5 runs (20 atoms): 899 to 1,559 s each on 16 vCPUs (AMD EPYC, Intel Xeon).", "r²SCAN+rVV10 relaxation in VASP, 2 runs (20 atoms): 884 to 977 s each on 16 vCPUs (AMD EPYC).", "PBEsol permittivity and Born charges by perturbation theory in VASP, 3 runs (20 atoms): 503 to 983 s each on 16 vCPUs (AMD EPYC, Intel Xeon).", "r²SCAN+rVV10 forces on displaced atoms in VASP, 5 runs (20 atoms): 690 to 1,257 s each on 16 vCPUs (AMD EPYC, Intel Xeon).", "r²SCAN+rVV10 relaxation under constant forces in VASP (20 atoms): 932 s on 16 vCPUs (AMD EPYC).", "r²SCAN+rVV10 levels on a fine mesh in VASP (20 atoms): 272 s on 16 vCPUs (AMD EPYC).", "PBEsol relaxation under constant forces in VASP (20 atoms): 288 s on 16 vCPUs (AMD EPYC).", "PBEsol levels on a fine mesh in VASP, 3 runs (20 atoms): 191 to 269 s each on 16 vCPUs (AMD EPYC).", "LDA relaxation in VASP, 2 runs (20 atoms): 243 to 355 s each on 16 vCPUs (AMD EPYC).", "LDA forces on displaced atoms in VASP, 2 runs (20 atoms): 530 to 1,025 s each on 16 vCPUs (AMD EPYC, Intel Xeon).", "LDA permittivity and Born charges by perturbation theory in VASP (20 atoms): 988 s on 16 vCPUs (Intel Xeon).", "LDA relaxation under constant forces in VASP (20 atoms): 215 s on 16 vCPUs (AMD EPYC).", "LDA levels on a fine mesh in VASP (20 atoms): 248 s on 16 vCPUs (AMD EPYC).", "HSE06 single point in VASP, 2 runs (20 atoms): 566 to 818 s each on 32 vCPUs (AMD EPYC).", "dielectric-dependent hybrid single point in VASP (20 atoms): 273 s on 32 vCPUs (Intel Xeon)."]}